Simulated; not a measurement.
{"formula": "TaCrP", "space_group": "P-62m", "property": "a calculation that gave no result", "of": {"calculation": "magnetocrystalline anisotropy", "settings": {"functional": "r2SCAN", "self-consistent": false}}, "method": {"name": "magnetocrystalline anisotropy, for the crystal as relaxed in r²SCAN", "program": "dft"}, "notes": ["The remaining notes are on the crystal's structure and ground state.", "r²SCAN puts the magnetic metals Cr, Fe and Co too low in energy beside many of their compounds, so one that has been made can seem unstable, most of all where that element is among its competing phases.", "r²SCAN can give a metal moments that are too large, or that the real one lacks, and can choose the wrong order."], "caution": "The crystal's structure or ground state is in some doubt; see the notes after the results.", "structure": {"cell": {"a": 6.333, "c": 3.474}, "sites": [["Ta", "3f", 0.4107, 0, 0], ["Cr", "3g", 0.7535, 0, 0.5], ["P", "1a", 0, 0, 0], ["P", "2d", "1/3", "2/3", 0.5]], "relaxed_in": "r²SCAN", "starting_structure": "a calculated one from the Open Quantum Materials Database"}, "ground_state": {"method": "r²SCAN", "program": "dft", "energy_above_hull_meV_per_atom": 24, "magnetic_order": "antiferromagnetic"}, "notes_on_the_results": {"notes": ["The anisotropy is not settled, since the spins' response to spin–orbit coupling comes out unstable. An unstable response may be the method's fault, or the calculated collinear order may be no minimum.", "The remaining notes are on the crystal's structure and ground state.", "The crystal lies 24 meV per atom above another structure of this formula, one from the Materials Project in space group Pnma.", "In its magnetic order, a distortion strains the crystal by up to 0.2% and shifts atoms by up to 0.02 Å, which is averaged out in the structure that is given."]}, "run_times": {"this_calculation": ["r²SCAN single point with force-theorem magnetic anisotropy, stopped by an error, 3 runs (18 atoms, 162 k-points, spin-polarised): 1.9 to 4.5 min each on 16 vCPUs (AMD EPYC), summing to 8.6 min."]}}